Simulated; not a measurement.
{"material": "amorphous Zr₅₄Y₄₆ oxynitride with 5% N", "nominal_atomic_percent": {"N": 3.17, "O": 60.16, "Y": 16.87, "Zr": 19.8}, "how_its_cells_were_made": "The learned potential PET-MAD-S 1.6 cooled 6 melts of about 101 atoms (starting temperature 3900 to 4400 K) at 90 to 820 K/ps, with its pressure corrected to DFT's, to 45% of their starting temperature, and then to 300 K in a few ps. VASP, in r²SCAN+rVV10 without spin, then relaxed each glass's atoms and volume at 0 K. Springs kept the hot anions from pairing. So fast a quench leaves more disorder than a real glass has, and the composition may really crystallise or unmix.", "cell": "Number 5 of 6. One cell's values scatter about the glass's.", "atoms_in_the_cell": {"N": 4, "O": 61, "Y": 18, "Zr": 20}, "structure": {"method": "A learned potential's quench, last relaxed in r²SCAN+rVV10 by our DFT code.", "cubic_cell_side_angstrom": 11.265, "positions_angstrom": {"N": [[9.73, 10.06, 1.26], [7.67, 7.57, 5.99], [0.48, 3.38, 3.68], [9.0, 4.66, 4.07]], "O": [[6.5, 3.75, 4.35], [4.76, 1.83, 5.13], [5.58, 6.19, 3.38], [1.39, 5.66, 4.32], [7.37, 9.74, 2.74], [7.16, 1.1, 3.98], [0.95, 10.24, 10.64], [7.69, 0.89, 0.97], [0.01, 11.18, 6.73], [11.23, 5.8, 1.77], [10.09, 2.45, 5.88], [2.41, 10.19, 5.68], [5.5, 1.64, 10.11], [3.04, 7.58, 3.63], [7.33, 9.49, 11.06], [2.46, 9.75, 8.61], [1.46, 7.27, 9.63], [2.93, 1.7, 11.11], [8.15, 1.73, 9.44], [6.61, 4.41, 7.3], [9.82, 9.91, 8.86], [4.7, 8.04, 8.38], [4.47, 9.88, 10.63], [8.56, 4.6, 1.3], [6.73, 3.94, 10.24], [10.67, 1.02, 9.4], [3.69, 4.38, 4.6], [1.99, 1.23, 8.55], [0.85, 4.26, 9.52], [6.37, 3.32, 1.69], [3.78, 2.93, 2.21], [10.27, 5.47, 6.51], [4.92, 8.91, 2.31], [4.68, 0.53, 2.44], [4.56, 2.58, 7.67], [2.69, 10.47, 1.42], [1.08, 9.36, 3.27], [1.26, 3.56, 1.17], [10.32, 8.12, 6.77], [4.53, 11.04, 7.37], [1.32, 8.08, 0.97], [7.44, 2.02, 6.68], [7.45, 7.62, 8.8], [2.76, 5.74, 1.88], [1.55, 2.69, 6.25], [6.41, 6.92, 0.94], [3.8, 7.31, 11.21], [3.47, 4.54, 10.14], [5.06, 9.88, 5.06], [8.11, 7.04, 3.24], [2.0, 7.78, 6.51], [9.99, 2.72, 0.37], [10.75, 7.58, 4.13], [9.44, 2.04, 3.12], [2.34, 0.91, 3.91], [0.58, 0.83, 1.83], [10.04, 10.79, 4.2], [4.69, 7.48, 5.8], [4.16, 5.22, 7.0], [1.64, 5.21, 6.83], [7.93, 10.57, 6.97]], "Y": [[5.81, 8.04, 10.28], [8.31, 8.23, 1.4], [4.63, 3.28, 0.05], [6.23, 0.2, 5.94], [0.27, 9.37, 5.36], [1.76, 5.61, 11.11], [0.68, 2.38, 10.59], [9.34, 0.99, 7.51], [0.48, 6.72, 7.78], [6.3, 8.2, 4.25], [2.9, 1.02, 6.18], [3.31, 9.9, 3.57], [0.16, 1.27, 4.23], [8.98, 11.03, 10.61], [5.81, 10.57, 1.07], [2.63, 3.81, 8.21], [3.87, 0.39, 9.41], [6.07, 6.58, 7.35]], "Zr": [[0.28, 4.13, 5.62], [3.04, 6.24, 5.52], [8.56, 8.76, 7.58], [3.76, 9.09, 6.89], [0.65, 10.86, 8.64], [2.6, 1.15, 1.8], [5.5, 2.18, 3.22], [6.56, 2.75, 8.63], [2.52, 8.77, 10.52], [7.32, 5.18, 2.81], [1.07, 7.19, 2.86], [4.45, 7.02, 1.91], [10.48, 3.92, 2.07], [2.29, 4.14, 3.03], [0.53, 10.06, 1.4], [8.41, 2.8, 4.77], [8.75, 0.01, 2.74], [9.28, 6.61, 5.08], [5.14, 3.73, 6.01], [7.96, 2.88, 0.25]]}}, "density": {"method": "The volume that VASP's r²SCAN+rVV10 gave after the learned potential's quench.", "known_error": "It was 4% from the measured density (root mean square) in 45 oxide glasses and dense films.", "g_per_cm3": 5.18}, "thermal_conductivity": {"method": "Calculated by the harmonic theory of Allen and Feldman, in r²SCAN+rVV10 without spin, by our plane-wave PAW DFT code. That relaxed the cell's atoms again at its volume, to 0.003 eV/Å, and found its force constants by perturbation theory, at 500 eV and Γ. They were interpolated to 4×4×4 wavevectors, with the long-ranged forces of the Born charges. A mode's diffusivity sums its couplings to the others by the heat flux, and we gave that sum's delta function a Gaussian's standard deviation of 1.1 meV, which is four spacings of the lower half of the modes. The modes have Bose–Einstein statistics, and the structure is frozen at every temperature. Anharmonicity, the long free paths of sound waves, any electrons' heat and a film's interfaces are left out.", "known_error": "It usually reads low, and it failed its check on films. For about 55 bulk oxide glasses at room temperature, it gave a median 0.8 of the measured value, and 0.65 to 1.1 for eight in ten. About a quarter of those were measured as diffusivities, which we multiplied by our own heat capacities. For 19 oxide and nitride films the median was 0.8 too, but that range was 0.5 to 1.6, and it predicted the changes between one laboratory's films no better than assuming none. In–Zn and In–Ga–Zn oxides read 0.45 to 0.75, and no oxide of Hf or Zr could be checked. Other temperatures are nearly unchecked, and the cold values can be much lower still, as Si₃N₄'s was at 100 K.", "at_300_k_w_per_m_k": 0.92, "along_x_y_and_z_at_300_k_w_per_m_k": [0.928, 0.904, 0.927], "by_temperature_w_per_m_k": {"100 K": 0.462, "150 K": 0.647, "200 K": 0.774, "250 K": 0.861, "300 K": 0.92, "400 K": 0.99, "500 K": 1.03, "600 K": 1.05}}, "dielectric_response": {"method": "Perturbation theory in r²SCAN+rVV10 by our DFT code, on a shifted 2×2×2 mesh, with the ions' part from the harmonic modes at Γ. One soft mode can dominate that part in a cell.", "known_error": "These weren't themselves checked against measurements. In 356 oxide cells both constants were a median 2% above those of a method in VASP, whose static constant erred by about 25% against measured oxides. That one was 1.6 to 1.8 times too high for five of nine films with much La or Zr, and only 0.4 to 0.6 of the four highest measured constants, those of Nb₂O₅, SrTa₂O₆, LaLuO₃ and a bismuth borate.", "electronic_dielectric_constant": 4.34, "static_dielectric_constant": 19.3, "mean_born_charges_e": {"N": -3.09, "O": -2.5, "Y": 3.78, "Zr": 4.85}}, "notes_on_the_results": {"remarks": ["3 of the 6 melts showed Bragg peaks at first, and ended amorphous only when cooled again, faster."]}, "run_times": ["r²SCAN+rVV10 relaxation, perturbation theory with a field and Allen–Feldman sums in our DFT code (103 atoms): 674 s on 16 vCPUs (AMD EPYC)."]}